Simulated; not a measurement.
{"formula": "Mg8Cu2Al4Si7", "space_group": "Pm", "property": "Bader charges", "method": {"name": "r²SCAN, with Bader's analysis of the density", "program": "our DFT code", "known_error": "In our tests on over 100 crystals, our DFT code's and VASP's mean charges of an element differed by 0.01 e in the median, and by about 0.3 e at most, in perchlorates, where our DFT code's match a calculation with all the electrons."}, "notes": ["Sites are numbered by element in the order of the structure's list, and are given only where an element's atoms differ by 0.05 e or more.", "A Bader charge is not an oxidation state: in a salt it's usually smaller, and in an alloy it also counts how the atoms share the space.", "Our own script averages the atoms' charges, and gives any maximum of the density on a bond between two like atoms of a non-metal or metalloid to those atoms.", "Electrons between the atoms, as in an electride, count as an atom's unless the density has a maximum there."], "values": {"mean_charges_e": {"Mg": 1.57, "Cu": -1.21, "Al": 1.5, "Si": -2.3}, "charges_of_unlike_sites_e": {"Mg1": 1.56, "Mg2": 1.58, "Mg3": 1.57, "Mg4": 1.58, "Mg5": 1.6, "Mg6": 1.59, "Mg7": 1.54, "Mg8": 1.54, "Cu1": -1.08, "Cu2": -1.35, "Al1": 1.44, "Al2": 1.64, "Al3": 1.39, "Al4": 1.5, "Si1": -2.29, "Si2": -2.1, "Si3": -2.32, "Si4": -2.18, "Si5": -2.93, "Si6": -2.11, "Si7": -2.19}, "mean_basin_volumes_Å3": {"Mg": 6.4, "Cu": 19.2, "Al": 10.5, "Si": 34.1}}, "structure": {"cell": {"a": 10.311, "b": 4.012, "c": 10.34, "beta": 119.82}, "sites": [["Mg", "1a", 0, 0, 0], ["Mg", "1a", 0.0552, 0, 0.6821], ["Mg", "1a", 0.1911, 0, 0.3949], ["Mg", "1a", 0.402, 0, 0.2026], ["Mg", "1a", 0.7169, 0, 0.5762], ["Mg", "1a", 0.8208, 0, 0.3464], ["Mg", "1b", 0.1978, 0.5, 0.9466], ["Mg", "1b", 0.9483, 0.5, 0.2025], ["Cu", "1a", 0.531, 0, 0.8494], ["Cu", "1b", 0.8661, 0.5, 0.5364], ["Al", "1b", 0.3553, 0.5, 0.6926], ["Al", "1b", 0.4441, 0.5, 0.4417], ["Al", "1b", 0.5323, 0.5, 0.0461], ["Al", "1b", 0.7111, 0.5, 0.8746], ["Si", "1a", 0.3422, 0, 0.91], ["Si", "1a", 0.4788, 0, 0.6052], ["Si", "1a", 0.766, 0, 0.0626], ["Si", "1b", 0.0738, 0.5, 0.499], ["Si", "1b", 0.2035, 0.5, 0.2019], ["Si", "1b", 0.6191, 0.5, 0.3334], ["Si", "1b", 0.8992, 0.5, 0.7802]], "relaxed_in": "r²SCAN", "starting_structure": "a calculated one from the Alexandria database"}, "ground_state": {"method": "r²SCAN", "program": "our DFT code", "energy_above_hull_meV_per_atom": 135, "magnetic_order": "none"}, "run_times": {"this_property": ["Our DFT code, r²SCAN single point with Bader charges (21 atoms, 240 k-points): 71 s on 16 vCPUs (Intel Xeon)."]}}